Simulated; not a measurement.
{"material": "amorphous Si₈₀N₂₀ at 2.373 g/cm³", "nominal_atomic_percent": {"N": 20.0, "Si": 80.0}, "how_its_cells_were_made": "Learned potentials (NEPs) cooled 6 melts of about 100 atoms (starting temperature 2700 to 3200 K) at 5.1 to 90 K/ps, at the stated density. Of several coolings of each, the amorphous one of lowest energy was annealed by the learned potential PET-MAD. The amorphous ones were 4 from NEP89 and 2 from the NEP fitted to PBEsol. VASP, in r²SCAN+rVV10 without spin, then relaxed each glass's atoms at 0 K. Springs hindered gas molecules from forming while it was hot. The density is an input. So fast a quench leaves far more dangling bonds than a real film has, and the composition may really crystallise or unmix.", "cell": "Number 3 of 6. One cell's values scatter about the glass's.", "atoms_in_the_cell": {"N": 20, "Si": 80}, "structure": {"method": "A learned potential's quench, last relaxed in r²SCAN+rVV10 by our DFT code.", "cubic_cell_side_angstrom": 12.092, "positions_angstrom": {"N": [[10.59, 10.49, 5.24], [9.71, 1.15, 5.43], [6.64, 2.32, 8.79], [10.01, 4.24, 11.25], [8.7, 1.22, 10.54], [8.54, 0.47, 7.95], [7.48, 4.28, 6.95], [11.13, 12.02, 7.45], [9.31, 3.21, 8.75], [6.89, 1.71, 6.09], [7.98, 5.43, 9.74], [9.45, 9.82, 7.7], [8.71, 8.23, 9.83], [10.79, 8.56, 11.6], [0.3, 3.97, 0.63], [7.11, 3.35, 11.54], [10.53, 6.1, 1.16], [7.95, 11.15, 5.69], [7.98, 5.67, 0.57], [4.75, 3.44, 6.85]], "Si": [[5.77, 7.85, 6.19], [11.38, 9.66, 3.94], [5.32, 3.74, 11.26], [10.0, 2.79, 4.88], [6.37, 2.95, 7.23], [1.9, 1.74, 7.62], [7.63, 1.67, 11.82], [8.59, 4.73, 8.22], [0.2, 11.94, 1.28], [6.84, 10.96, 4.36], [5.82, 0.24, 11.42], [1.48, 2.11, 3.03], [3.69, 4.69, 7.54], [2.9, 1.09, 5.62], [8.07, 4.11, 5.26], [4.36, 3.05, 5.13], [0.99, 0.42, 4.51], [12.06, 4.03, 5.31], [1.09, 10.3, 9.36], [2.99, 7.91, 0.91], [0.64, 6.42, 10.49], [11.86, 1.45, 10.42], [1.25, 10.66, 3.1], [9.97, 0.03, 10.7], [8.85, 6.03, 4.18], [10.68, 3.44, 9.82], [5.62, 7.29, 8.5], [2.46, 9.58, 7.62], [7.67, 9.16, 3.17], [2.78, 11.43, 10.48], [3.93, 8.66, 9.28], [1.03, 7.24, 1.95], [4.98, 10.01, 5.39], [0.36, 0.27, 8.48], [2.18, 8.08, 5.76], [8.23, 0.65, 6.27], [9.13, 5.37, 1.9], [3.62, 0.72, 8.79], [11.75, 8.52, 10.11], [10.28, 6.27, 7.51], [4.76, 10.28, 10.84], [3.83, 11.4, 6.87], [4.19, 7.2, 2.81], [7.26, 7.2, 0.19], [3.77, 5.11, 4.01], [11.04, 0.02, 5.73], [8.6, 1.12, 1.76], [3.84, 6.43, 5.95], [8.29, 4.62, 11.27], [7.39, 7.08, 9.9], [7.93, 7.94, 5.13], [1.62, 4.28, 3.67], [9.92, 8.4, 8.58], [9.11, 9.87, 5.99], [3.04, 1.76, 1.32], [9.07, 8.69, 11.45], [1.58, 0.78, 11.79], [10.94, 6.05, 5.25], [9.8, 9.41, 2.24], [10.0, 11.41, 0.93], [8.29, 1.81, 8.99], [3.93, 3.96, 1.2], [0.33, 7.6, 4.35], [9.77, 3.03, 2.49], [6.6, 0.69, 2.92], [11.86, 2.53, 1.55], [11.99, 5.1, 8.73], [4.46, 9.8, 0.99], [4.54, 5.44, 9.67], [6.5, 2.43, 4.49], [9.77, 11.41, 8.37], [1.62, 4.87, 1.42], [11.03, 7.78, 1.08], [5.28, 1.89, 9.84], [6.04, 8.26, 1.85], [3.23, 9.21, 3.96], [2.96, 6.96, 10.76], [11.3, 5.12, 12.05], [4.77, 0.13, 1.43], [1.36, 3.98, 7.3]]}}, "density": {"method": "It's an input.", "g_per_cm3": 2.37}, "pressure": {"method": "The static pressure at that density, in r²SCAN+rVV10 by our DFT code.", "known_error": "It was within 1.5 GPa of VASP's in 19 films. It depends on the quench, and isn't a prediction of a deposited film's stress.", "gpa": -0.9}, "thermal_conductivity": {"method": "Calculated by the harmonic theory of Allen and Feldman, in r²SCAN+rVV10 without spin, by our plane-wave PAW DFT code. That relaxed the cell's atoms again at its volume, to 0.003 eV/Å, and found its force constants by perturbation theory, at 500 eV and the k-point (¼, ¼, ¼). They were interpolated to 4×4×4 wavevectors, with the long-ranged forces of the Born charges. A mode's diffusivity sums its couplings to the others by the heat flux, and we gave that sum's delta function a Gaussian's standard deviation of 1.3 meV, which is four spacings of the lower half of the modes. The modes have Bose–Einstein statistics, and the structure is frozen at every temperature. Anharmonicity, the long free paths of sound waves, any electrons' heat and a film's interfaces are left out.", "known_error": "It failed its check, and can read far too low. For 17 films of silicon nitride, silicon and carbon at room temperature, it gave a median 0.7 of the measured value, and 0.4 to 1.0 for eight in ten. It told them apart no better than one constant does. Hydrogenated silicon came out at a third of the measured value, and a bulk diamond-like carbon at under a tenth. Three carbon films read 0.8 to 1.5 at room temperature, and 0.4 to 0.9 at 100 K.", "cautions": ["Some of these results are doubtful; see the notes after them."], "at_300_k_w_per_m_k": 0.746, "along_x_y_and_z_at_300_k_w_per_m_k": [0.727, 0.767, 0.745], "by_temperature_w_per_m_k": {"100 K": 0.411, "150 K": 0.563, "200 K": 0.654, "250 K": 0.711, "300 K": 0.746, "400 K": 0.787, "500 K": 0.809, "600 K": 0.821}, "notes_on_the_results": {"cautions": ["In this cell, halving or doubling the Gaussian changes the value at 100 K by 15%."]}}, "dielectric_response": {"method": "Perturbation theory in r²SCAN+rVV10 by our DFT code, on a shifted 2×2×2 mesh, with the ions' part from the harmonic modes at Γ. One soft mode can dominate that part in a cell.", "known_error": "These weren't checked against measurements, and defect levels in a quenched cell's gap can inflate them. In 16 cells the electronic constant was a median 7% above that of a method in VASP, and the static one 11%.", "electronic_dielectric_constant": 13.9, "static_dielectric_constant": 16.3, "mean_born_charges_e": {"N": -3.43, "Si": 0.86}}, "run_times": ["r²SCAN+rVV10 relaxation, perturbation theory with a field and Allen–Feldman sums in our DFT code (100 atoms): 834 s on 16 vCPUs (AMD EPYC)."]}